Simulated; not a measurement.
{"formula": "InSb2Te4", "space_group": "R-3m", "property": "surface energy and work function", "of": {"face": "(1 0 -1 10)", "termination": "Te, with Sb at 0.21 Å beneath it as cut"}, "method": {"name": "r²SCAN+rVV10 on a slab", "program": "dft", "known_error": "In our r²SCAN tests, work functions were 0.2 eV too low on average and up to 0.7 (37 faces of 16 crystals), and five elements' mean surface energies within 21% of measurement; compounds' are untested."}, "notes": ["The surface stress is rough: in our test on one face of a metal, it went from 0.8 to 1.9 N/m with the mesh and the thickness.", "Layers, chains or molecules can stay where the learned potential left them, with forces under the limit, so the outer atoms' moves are unsure.", "The cut breaks 5.0 Sb–Te (3.01 to 3.17 Å) and 2.5 In–Te (3.07 Å) bonds per nm², for the two new faces together.", "The slab is bare and stoichiometric. A learned potential (PET-OMat) chose its cut and starting positions, from which r²SCAN+rVV10 relaxed it. A reconstruction may have been missed, and no other thickness was tried.", "The values leave out spin–orbit coupling."], "structure": {"cell": {"a": 4.291, "c": 41.81}, "sites": [["In", "3a", 0, 0, 0], ["Sb", "6c", 0, 0, 0.4243], ["Te", "6c", 0, 0, 0.1317], ["Te", "6c", 0, 0, 0.2898]], "relaxed_in": "r²SCAN+rVV10", "starting_structure": "a calculated one from the Alexandria database", "slab": {"atoms": 28, "thickness_A": 11.1, "surface_cell": {"a": 4.29, "b": 18.65, "gamma": 90.0}}}, "values": {"surface_energy_J_per_m2": 0.32, "work_function_eV": 4.36, "tensile_surface_stress_averaged_over_directions_N_per_m": 0.2, "outer_atoms_move_out_from_slab_middle_A": {"Te": -0.03}}, "ground_state": {"method": "r²SCAN+rVV10", "program": "dft", "energy_above_hull_meV_per_atom": 37, "magnetic_order": "none"}, "run_times": {"this_property": ["The learned potential PET-OMat, first guess at the structure, which DFT may not use (7 atoms): 9 s on 4 vCPUs (AMD EPYC).", "The learned potential PET-OMat, screening and relaxations of candidate slabs, 3 runs (at most 112 atoms): from 33 s (1 face) to 2.8 min (15 faces) on 16 vCPUs, summing to 4.1 min.", "r²SCAN+rVV10 relaxation in a fixed cell (7 atoms, 81 k-points, cell with vacuum, 5 steps): 4 s on 16 vCPUs (AMD EPYC).", "r²SCAN+rVV10 single point, 2 runs (7 atoms): 7 s (169 k-points, cell with vacuum) and 2.4 min (845 k-points) on 4 vCPUs.", "r²SCAN+rVV10 relaxation in a fixed cell, 2 runs (28 atoms, cell with vacuum): 36 s (18 k-points, 8 steps) and 1.7 min (27 k-points, 7 steps) on 16 vCPUs.", "r²SCAN+rVV10 single point, 4 runs: from 35 s (7 atoms, 936 k-points) to 90 s (28 atoms, 52 k-points, cell with vacuum) on 16 vCPUs (Intel Xeon), summing to 4.5 min.", "Together these used 3.1 vCPU-hours.", "These runs were for 3 cuts of its faces together."]}}